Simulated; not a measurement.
{"material": "amorphous SiO₂/largely crystalline HfO₂ with an oxide layer of Al", "family": "dipole layers between amorphous silica and largely crystalline hafnia", "design": {"dopant": "Al", "codopant": null, "share": 50}, "added_cations_1e14_per_cm2": {"Al": 7.26}, "method": "Learned potentials made this structure. NEP89 quenched the two films, and PET-MAD relaxed them, and then, with every mass set to 25 u, melted the middle of the stack at 5000 K, held it at 3200 K for 4.5 ps, cooled it to 1400 K in 9 ps and then to 100 K, and relaxed it. r²SCAN at 500 eV (PAW, Γ point, dipole correction) then relaxed it for up to 12 steps, towards 0.12 eV/Å. Atoms tagged 0 stayed where the potentials put them, and those tagged 2 moved as one body. The undoped stacks' and crystalline oxides' values were calculated beforehand in the DFT code, with the same PAW files. A threshold shift is the vacuum step of a blank, which is the same stack with a layer of HfO₂, less this stack's.", "check_against_measurements": "This method missed its check: for six elements, differences between mean shifts were 0.32 V off, where 0.25 was allowed and predicting no change gives 0.44. That supports a large change's direction, and not its size. The other quantities are unchecked. Measured with Al alone, in other stacks: +40 mV for each 10¹⁴/cm² (Suarez-Segovia et al., IEEE Electron Device Letters), and +0.12 V for 0.56 nm of its oxide (Zheng et al., IEEE Transactions on Electron Devices, 2022).", "limits": "There is no silicon channel, gate metal or fixed charge, and the layer was put at the interface by hand. The potentials have no explicit long-range electrostatics. PET-MAD's energies favour large dipoles more than r²SCAN's do, so it probably exaggerates differences between layers. The slab's free faces can set its gap. The melt's height is fixed by an assumed volume for each oxide, which the added thickness mostly repeats.", "note": "This is one small glass. Its step scatters from glass to glass by 0.6 to 1.2 V, depending on the layer, so only the mean of many is a prediction. A state's shares are as the DFT code divides it among the atoms, and another division would give other shares.", "zero_of_the_shifts": "The blank only adds HfO₂ to HfO₂, which should shift nothing, yet its vacuum step lies 0.26 ± 0.05 V from that of the stack with no layer, for an unknown cause. So the zero of these shifts is unsure by about that much, and those from the blank were mostly more negative than the measured ones.", "threshold_shift_of_all_cells_V": {"mean": 0.183, "standard_error": 0.08, "cells": 128, "mean_from_the_stack_with_no_layer": 0.448}, "r2SCAN": {"vacuum_step_hafnia_less_silica_eV": -0.2, "slab_gap_eV": 3.868, "highest_filled_state_shares": {"Si": 0.0, "O": 0.95, "Hf": 0.05, "Al": 0.0}, "lowest_empty_state_shares": {"Si": 0.12, "O": 0.62, "Hf": 0.17, "Al": 0.09}, "threshold_shift_V": -1.205, "largest_force_left_eV_per_angstrom": 0.038, "dopants": {"Al": {"effective_coordination_number": 3.87, "oxygen_bond_angstrom": 1.757, "share_of_its_oxygens_on_Si": 0.31, "share_of_its_oxygens_on_Hf": 0.69}}, "Si_O_Si_bridges": 43, "oxygens_on_one_Si": 9, "O_O_bonds": 0}, "structure_from_the_learned_potentials": {"cell_angstrom": [10.5, 10.5, 28.0], "elements": "Si O Si O O Si Si O Si O O O O Si O Si O O O O Si O Si O O Si Si Si O O O O Si O O Si O O O Si O O O Si O Si O O O O O O O Si Si O O O O O O O Si Si Si O Si O O Si O O O Hf O O O Hf Hf O Hf O O O O O O O O O O Hf O O O Hf O O O Hf O O O O O Hf O O O Hf O Hf O Hf Hf O Hf O O O O O Hf Hf O Hf Hf O O O Hf O Hf Hf O O Hf O O O Hf O Hf Hf O Al Al O Al O Al O O O O Al Al O O O Al O Al O", "tags": "00001100011011111111101000011110101011010100110101001100111000000000110012211121221212212221111111212211222122122122121112221111221221122122211111111111111111111111", "positions_angstrom": [[4.75, 7.036, 8.515], [2.42, 5.132, 5.769], [0.911, 1.338, 6.034], [9.968, 1.146, 5.265], [6.678, 0.077, 12.41], [7.508, 5.811, 9.246], [4.015, 5.354, 6.146], [6.361, 6.863, 8.725], [9.177, 10.267, 5.698], [10.224, 8.471, 9.494], [4.993, 1.845, 11.349], [8.077, 5.046, 7.867], [10.408, 7.522, 12.594], [3.811, 0.965, 10.521], [6.958, 4.66, 10.294], [1.173, 8.764, 12.501], [3.038, 4.58, 10.124], [2.111, 6.592, 14.16], [4.338, 0.957, 8.999], [2.232, 8.687, 9.21], [1.648, 4.636, 9.324], [4.184, 5.686, 7.755], [3.192, 8.502, 10.493], [8.884, 2.545, 7.979], [4.571, 6.675, 5.358], [6.017, 2.934, 6.121], [1.333, 4.062, 6.362], [6.545, 1.236, 11.328], [2.345, 7.938, 11.746], [9.106, 4.392, 11.938], [3.779, 9.923, 10.994], [9.097, 10.41, 7.338], [0.687, 6.208, 13.529], [2.568, 8.235, 5.377], [2.606, 1.919, 10.929], [8.727, 3.839, 7.006], [0.604, 9.916, 11.529], [6.83, 0.878, 9.763], [7.56, 3.459, 5.917], [8.752, 7.486, 11.699], [10.188, 4.301, 6.369], [7.53, 2.445, 11.656], [1.618, 2.688, 5.528], [0.97, 7.788, 8.73], [1.147, 6.201, 9.05], [9.9, 9.714, 10.466], [4.386, 8.223, 7.454], [0.998, 5.274, 12.255], [6.209, 0.022, 7.373], [9.664, 0.634, 9.754], [0.701, 8.116, 7.196], [10.209, 9.089, 5.177], [0.533, 3.813, 10.25], [0.171, 3.942, 11.849], [6.171, 10.5, 5.743], [0.667, 1.459, 7.633], [8.522, 6.631, 10.313], [6.697, 4.487, 13.007], [4.272, 7.406, 10.017], [5.818, 1.536, 5.282], [7.659, 10.104, 5.168], [1.819, 3.884, 7.884], [4.148, 8.184, 5.832], [5.887, 1.155, 8.483], [1.2, 8.951, 5.891], [4.926, 4.071, 5.729], [9.696, 1.158, 8.224], [5.078, 9.391, 5.242], [7.804, 7.052, 12.895], [7.561, 4.039, 11.678], [1.77, 10.483, 5.903], [5.759, 2.565, 7.692], [4.874, 3.817, 15.24], [4.217, 2.526, 22.408], [0.217, 9.53, 20.82], [6.547, 0.837, 19.12], [4.051, 8.042, 19.146], [5.344, 9.498, 18.708], [6.883, 7.776, 21.305], [6.795, 7.824, 19.226], [4.22, 6.025, 22.407], [3.074, 0.777, 22.83], [9.098, 10.106, 17.499], [5.516, 7.775, 22.778], [3.666, 4.221, 12.842], [0.219, 6.028, 20.82], [5.468, 9.529, 20.822], [7.682, 5.03, 15.298], [0.264, 4.276, 22.775], [7.993, 2.526, 21.016], [7.996, 6.026, 21.015], [2.589, 3.862, 17.672], [5.596, 6.127, 17.51], [7.676, 10.063, 15.381], [8.014, 1.791, 14.347], [4.249, 6.172, 18.983], [1.44, 9.547, 16.991], [3.953, 0.363, 18.754], [8.324, 4.276, 22.828], [0.532, 6.117, 18.7], [5.465, 2.527, 20.821], [3.075, 7.777, 22.829], [0.589, 2.856, 12.985], [1.4, 7.838, 19.218], [0.214, 2.525, 20.817], [9.469, 2.525, 22.404], [3.073, 4.277, 22.832], [9.989, 8.309, 15.526], [5.515, 4.275, 22.777], [9.472, 9.525, 22.408], [7.104, 2.488, 16.841], [9.468, 6.025, 22.405], [0.267, 0.777, 22.777], [6.765, 3.218, 14.99], [1.632, 4.276, 21.304], [2.745, 9.527, 21.018], [2.478, 0.684, 17.545], [5.468, 6.026, 20.82], [7.542, 7.399, 16.543], [9.424, 7.525, 18.69], [4.158, 4.041, 18.938], [8.326, 0.778, 22.832], [4.219, 9.527, 22.406], [6.882, 0.776, 21.306], [4.107, 2.284, 17.177], [0.136, 9.344, 18.722], [7.685, 6.293, 18.347], [6.921, 4.342, 19.106], [2.742, 2.527, 21.019], [2.746, 6.025, 21.018], [5.759, 2.648, 18.636], [5.515, 0.778, 22.779], [1.632, 0.776, 21.303], [3.607, 5.267, 14.424], [9.487, 5.34, 17.522], [7.994, 9.527, 21.024], [1.634, 7.776, 21.304], [5.529, 1.437, 14.618], [8.325, 7.774, 22.831], [0.266, 7.778, 22.776], [6.881, 4.276, 21.304], [1.262, 0.493, 19.131], [8.777, 1.238, 16.225], [1.021, 2.454, 14.955], [5.274, 8.964, 16.768], [9.362, 4.826, 15.865], [8.556, 8.803, 16.293], [5.408, 6.562, 14.69], [6.962, 5.994, 13.96], [2.531, 5.914, 17.72], [4.156, 2.145, 15.407], [10.205, 5.559, 14.567], [1.375, 2.34, 17.179], [8.682, 9.064, 11.344], [10.497, 0.685, 15.282], [6.87, 0.425, 14.091], [3.371, 3.438, 11.354], [2.673, 1.275, 15.17], [2.32, 4.079, 15.501], [1.308, 4.302, 19.191], [0.694, 9.515, 15.383], [9.721, 3.102, 15.834], [5.77, 7.398, 16.279], [1.565, 9.3, 13.911]]}, "structure_after_r2SCAN": {"cell_angstrom": [10.5, 10.5, 28.0], "elements": "Si O Si O O Si Si O Si O O O O Si O Si O O O O Si O Si O O Si Si Si O O O O Si O O Si O O O Si O O O Si O Si O O O O O O O Si Si O O O O O O O Si Si Si O Si O O Si O O O Hf O O O Hf Hf O Hf O O O O O O O O O O Hf O O O Hf O O O Hf O O O O O Hf O O O Hf O Hf O Hf Hf O Hf O O O O O Hf Hf O Hf Hf O O O Hf O Hf Hf O O Hf O O O Hf O Hf Hf O Al Al O Al O Al O O O O Al Al O O O Al O Al O", "tags": "00001100011011111111101000011110101011010100110101001100111000000000110012211121221212212221111111212211222122122122121112221111221221122122211111111111111111111111", "positions_angstrom": [[4.75, 7.036, 8.515], [2.42, 5.132, 5.769], [0.911, 1.338, 6.034], [9.968, 1.146, 5.265], [6.414, 0.114, 12.364], [7.497, 5.812, 9.23], [4.015, 5.354, 6.146], [6.361, 6.863, 8.725], [9.177, 10.267, 5.698], [10.21, 8.469, 9.474], [4.84, 1.934, 11.206], [8.077, 5.046, 7.867], [10.292, 7.545, 12.514], [3.701, 0.935, 10.39], [6.877, 4.672, 10.229], [1.092, 8.765, 12.471], [3.006, 4.538, 10.116], [1.908, 6.648, 14.1], [4.316, 0.898, 8.908], [2.22, 8.707, 9.194], [1.627, 4.636, 9.318], [4.184, 5.686, 7.755], [3.162, 8.499, 10.485], [8.884, 2.545, 7.979], [4.571, 6.675, 5.358], [6.017, 2.934, 6.121], [1.333, 4.062, 6.362], [6.394, 1.291, 11.308], [2.29, 7.958, 11.728], [8.979, 4.415, 11.865], [3.758, 9.926, 10.954], [9.097, 10.41, 7.338], [0.503, 6.228, 13.474], [2.568, 8.235, 5.377], [2.477, 1.87, 10.752], [8.727, 3.839, 7.006], [0.546, 9.916, 11.491], [6.784, 0.896, 9.779], [7.56, 3.459, 5.917], [8.658, 7.527, 11.659], [10.188, 4.301, 6.369], [7.363, 2.494, 11.656], [1.618, 2.688, 5.528], [0.97, 7.788, 8.73], [1.166, 6.211, 9.034], [9.845, 9.713, 10.435], [4.386, 8.223, 7.454], [0.854, 5.295, 12.211], [6.209, 0.022, 7.373], [9.629, 0.646, 9.744], [0.701, 8.116, 7.196], [10.209, 9.089, 5.177], [0.441, 3.861, 10.176], [0.042, 3.968, 11.764], [6.171, 10.5, 5.743], [0.667, 1.459, 7.633], [8.498, 6.636, 10.282], [6.523, 4.583, 12.91], [4.241, 7.398, 10.01], [5.818, 1.536, 5.282], [7.659, 10.104, 5.168], [1.819, 3.884, 7.884], [4.148, 8.184, 5.832], [5.887, 1.155, 8.483], [1.2, 8.951, 5.891], [4.926, 4.071, 5.729], [9.696, 1.158, 8.224], [5.078, 9.391, 5.242], [7.658, 7.112, 12.813], [7.429, 4.086, 11.643], [1.77, 10.483, 5.903], [5.759, 2.565, 7.692], [4.639, 3.951, 15.201], [3.876, 2.639, 22.22], [-0.125, 9.643, 20.632], [6.231, 0.936, 18.935], [3.725, 8.162, 18.956], [5.035, 9.606, 18.524], [6.542, 7.889, 21.117], [6.474, 7.93, 19.025], [3.878, 6.138, 22.219], [2.732, 0.89, 22.642], [8.8, 10.19, 17.348], [5.174, 7.888, 22.589], [3.5, 4.117, 12.779], [-0.122, 6.141, 20.631], [5.126, 9.642, 20.633], [7.424, 5.116, 15.202], [-0.077, 4.389, 22.586], [7.652, 2.639, 20.828], [7.654, 6.14, 20.826], [2.28, 3.96, 17.526], [5.249, 6.251, 17.312], [7.348, 10.146, 15.302], [7.696, 1.853, 14.255], [3.915, 6.296, 18.805], [1.134, 9.62, 16.846], [3.65, 0.477, 18.595], [7.982, 4.39, 22.639], [0.21, 6.218, 18.519], [5.123, 2.64, 20.633], [2.734, 7.89, 22.641], [0.417, 2.843, 12.852], [1.074, 7.931, 19.04], [-0.128, 2.638, 20.629], [9.127, 2.638, 22.216], [2.731, 4.39, 22.644], [9.662, 8.408, 15.322], [5.173, 4.388, 22.589], [9.13, 9.638, 22.22], [6.836, 2.58, 16.726], [9.127, 6.138, 22.216], [-0.074, 0.89, 22.588], [6.496, 3.315, 14.894], [1.29, 4.39, 21.116], [2.404, 9.64, 20.829], [2.182, 0.761, 17.378], [5.126, 6.139, 20.632], [7.209, 7.493, 16.334], [9.103, 7.647, 18.431], [3.832, 4.165, 18.782], [7.984, 0.891, 22.644], [3.878, 9.64, 22.218], [6.54, 0.89, 21.118], [3.803, 2.386, 17.034], [-0.169, 9.448, 18.559], [7.344, 6.384, 18.15], [6.578, 4.462, 18.913], [2.401, 2.64, 20.831], [2.405, 6.138, 20.829], [5.423, 2.744, 18.474], [5.174, 0.891, 22.591], [1.29, 0.889, 21.114], [3.403, 5.297, 14.266], [9.16, 5.413, 17.385], [7.652, 9.64, 20.835], [1.292, 7.889, 21.115], [5.2, 1.588, 14.462], [7.983, 7.887, 22.643], [-0.075, 7.891, 22.587], [6.54, 4.389, 21.115], [0.95, 0.606, 18.948], [8.478, 1.317, 16.114], [0.749, 2.488, 14.843], [4.932, 9.088, 16.574], [9.088, 4.875, 15.747], [8.259, 8.876, 16.162], [5.15, 6.655, 14.499], [6.744, 6.103, 13.871], [2.197, 6.005, 17.53], [3.832, 2.296, 15.269], [9.982, 5.594, 14.476], [1.074, 2.427, 17.022], [8.585, 9.097, 11.263], [10.195, 0.741, 15.13], [6.525, 0.509, 14.043], [3.354, 3.321, 11.278], [2.398, 1.323, 15.064], [2.1, 4.099, 15.32], [0.979, 4.407, 19.009], [0.396, 9.583, 15.25], [9.437, 3.162, 15.686], [5.438, 7.525, 16.093], [1.416, 9.324, 13.884]]}, "run_times": ["melt and quench of 2 cells with the learned potential PET-MAD, 64 runs (164 atoms): 2,243 to 5,578 s each on 4 vCPUs (AMD EPYC, Intel Xeon).", "r²SCAN relaxation, 128 runs (164 atoms): 92 to 671 s each on 16 vCPUs (AMD EPYC, Intel Xeon).", "HSE06 single point, 4 runs (164 atoms): 344 to 856 s each on 16 vCPUs (AMD EPYC, Intel Xeon)."]}